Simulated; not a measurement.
{"formula": "RbYZnSe3", "space_group": "Cmcm", "property": "electric field gradients and quadrupole couplings", "method": {"name": "r²SCAN+rVV10", "program": "dft", "known_error": "In our tests on 74 crystals, 83 quadrupole couplings of various elements lay typically 10% from the measured ones, and within 25% four times in five, though small ones can be far off."}, "notes": ["The gradients are for atoms at rest. Vzz is the tensor's principal value of largest size. A coupling is the size of eQVzz/h, for the isotope's tabulated quadrupole moment Q (Stone, IAEA, INDC(NDS)-0833, 2021). A site's number counts its element's sites in the structure's order.", "The remaining notes are on the crystal's structure and ground state.", "The gap in r²SCAN+rVV10 is typically 20 to 30% too narrow, by our tests."], "values": {"sites": {"Rb": {"Vzz_1e21_V_per_m2": 1.32, "asymmetry": 0.48, "isotope": "87Rb", "quadrupole_coupling_size_MHz": 4.25, "highest_NQR_line_MHz": 2.2}, "Y": {"Vzz_1e21_V_per_m2": 3.47, "asymmetry": 0.17}, "Zn": {"Vzz_1e21_V_per_m2": -3.8, "asymmetry": 0.28, "Vzz_axis": "along c", "isotope": "67Zn", "quadrupole_coupling_size_MHz": 11.2, "highest_NQR_line_MHz": 3.31}, "Se1": {"Vzz_1e21_V_per_m2": 11.1, "asymmetry": 0.63}, "Se2": {"Vzz_1e21_V_per_m2": 15.7, "asymmetry": 0.01}}}, "structure": {"cell": {"a": 4.117, "b": 15.002, "c": 10.884}, "sites": [["Rb", "4c", 0, 0.2565, 0.25], ["Y", "4a", 0, 0, 0], ["Zn", "4c", 0, 0.5398, 0.25], ["Se", "4c", 0, 0.9399, 0.25], ["Se", "8f", 0, 0.3749, 0.5609]], "relaxed_in": "r²SCAN+rVV10", "starting_structure": "a calculated one from the Alexandria database"}, "ground_state": {"method": "r²SCAN+rVV10", "program": "dft", "energy_above_hull_meV_per_atom": 0, "magnetic_order": "none"}, "run_times": {"this_property": ["r²SCAN+rVV10 single point with electric field gradients (12 atoms, 120 k-points): 64 s on 4 vCPUs (Intel Xeon)."]}}